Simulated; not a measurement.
{"formula": "Ti2Ru3As2", "space_group": "R3m", "property": "infrared spectrum", "method": {"name": "r²SCAN, from the harmonic vibrations at Γ and the Born charges", "program": "dft", "known_error": "In our tests of r²SCAN on 200 measured infrared and Raman lines of 41 crystals, half of the frequencies were within 1.6% and nine in ten within 7%, soft ones worst, but no intensity was compared with a measurement."}, "notes": ["By symmetry, the optical modes are 6A1 + 6E, seen in both Raman and infrared spectra.", "Only a few kinds of bond are examined in naming a mode's motion, so it may also stretch others.", "The lines are at their harmonic, transverse frequencies. Stability away from Γ wasn't calculated. Intensities are areas, averaged over directions and for a mole of the formula as it's written. A relative one has the largest as 100. Brackets give the direction of the field that is absorbed. Only the main shares of the kinetic energy are given."], "caution": "Some of these results are doubtful; see the notes after them.", "structure": {"cell": {"a": 4.211, "c": 20.565}, "sites": [["Ti", "3a", 0, 0, 0], ["Ti", "3a", 0, 0, 0.4889], ["Ru", "3a", 0, 0, 0.1227], ["Ru", "3a", 0, 0, 0.6173], ["Ru", "3a", 0, 0, 0.8719], ["As", "3a", 0, 0, 0.2523], ["As", "3a", 0, 0, 0.7403]], "relaxed_in": "r²SCAN", "starting_structure": "a calculated one from the Open Quantum Materials Database"}, "values": {"infrared_active_lines": 12, "strongest_line_cm-1": 238, "its_intensity_km_per_mol": 2008, "total_intensity_km_per_mol": 8040, "highest_polar_longitudinal_frequency_cm-1": 332, "lines": [{"frequency_cm-1": 135, "symmetry": "E (⊥ c)", "relative_intensity": 0, "raman_active": true, "kinetic_energy": "Ru 56%, As 34%"}, {"frequency_cm-1": 163, "symmetry": "E (⊥ c)", "relative_intensity": 52, "raman_active": true, "kinetic_energy": "As 52%, Ru 32%, Ti 16%", "motion": "stretches Ru–As"}, {"frequency_cm-1": 178, "symmetry": "A1 (∥ c)", "relative_intensity": 24, "raman_active": true, "kinetic_energy": "As 75%, Ru 23%", "motion": "stretches Ru–As"}, {"frequency_cm-1": 199, "symmetry": "A1 (∥ c)", "relative_intensity": 8, "raman_active": true, "kinetic_energy": "Ru 55%, As 41%", "motion": "stretches Ru–As"}, {"frequency_cm-1": 215, "symmetry": "E (⊥ c)", "relative_intensity": 0, "raman_active": true, "kinetic_energy": "Ru 57%, Ti 25%, As 18%"}, {"frequency_cm-1": 219, "symmetry": "A1 (∥ c)", "relative_intensity": 2, "raman_active": true, "kinetic_energy": "Ru 60%, As 32%", "motion": "stretches Ru–As"}, {"frequency_cm-1": 227, "symmetry": "E (⊥ c)", "relative_intensity": 38, "raman_active": true, "kinetic_energy": "As 54%, Ru 27%, Ti 18%", "motion": "stretches Ru–As"}, {"frequency_cm-1": 238, "symmetry": "E (⊥ c)", "relative_intensity": 100, "raman_active": true, "kinetic_energy": "Ru 54%, Ti 34%"}, {"frequency_cm-1": 244, "symmetry": "A1 (∥ c)", "relative_intensity": 42, "raman_active": true, "kinetic_energy": "Ru 69%, Ti 19%"}, {"frequency_cm-1": 250, "symmetry": "A1 (∥ c)", "relative_intensity": 22, "raman_active": true, "kinetic_energy": "Ti 55%, Ru 32%"}, {"frequency_cm-1": 268, "symmetry": "E (⊥ c)", "relative_intensity": 86, "raman_active": true, "kinetic_energy": "Ti 79%, Ru 19%"}, {"frequency_cm-1": 288, "symmetry": "A1 (∥ c)", "relative_intensity": 25, "raman_active": true, "kinetic_energy": "Ti 94%"}]}, "ground_state": {"method": "r²SCAN", "program": "dft", "energy_above_hull_meV_per_atom": 29, "magnetic_order": "none"}, "notes_on_the_results": {"notes": ["The second strongest line, at 268 cm⁻¹, is 86% as strong as the strongest, so a small error could make them change places.", "The Born charges, as means over directions and each element's atoms, are 4.83 for Ti, −6.10 for Ru and 4.32 for As. A line's dipole needn't follow from the mean Born charges, since their principal values run from 3.45 to 6.14 for Ti, from −7.59 to −3.23 for Ru and from 3.09 to 5.79 for As.", "The remaining notes are on the crystal's structure and ground state.", "At its size, the gap in r²SCAN is typically 20 to 40% too narrow, by our tests, and can be under half the real one."]}, "run_times": {"this_property": ["r²SCAN DFPT Γ-point phonons, permittivity and Born charges with their ground state (7 atoms, 392 k-points, further k-points of its own for the field's response): 32 s on 16 vCPUs (AMD EPYC)."]}}